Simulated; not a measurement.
{"formula": "Y4Ag2InAl", "space_group": "R-3m", "property": "orbital make-up of the electronic states", "method": {"name": "r²SCAN, with Löwdin's projections of the states", "program": "our DFT code", "known_error": "In our tests on 61 crystals, our DFT code and VASP agreed within 0.05 eV on a centre and 1 point on a share nine times in ten, but another choice of orbitals often changes a share by 10 to 60% of itself, and typically moves a centre by 0.1 eV, or by 0.3 for an early metal's d and 0.7 for a metal's p."}, "notes": ["Our DFT code projects the states on free atoms' orbitals, made orthogonal by Löwdin's method, and our own script averages over energy, so counts and shares are approximate.", "A shell's centre is the mean energy of the middle 80% of its filled states, over all its element's atoms, and its marks are the means around their 10% and 90% points. Its count includes its share of the bonds, so a formally empty shell has one too.", "Energies are from the Fermi level, and states are counted down to −12 eV, or −17 for Y 4d, In 5s, In 5p and Al 3p. A shell may have gaps between its marks, so its centre is a mean and needn't be a level. Weight in a distant band can pull a mark far out, and the centre too.", "Densities of states are of both spins, and are converged to about 5%, except beside narrow peaks and in dips. Those at the Fermi level are averaged over about 0.1 eV, so beside a steep edge they take in its tail.", "The rest of the states lies in shells that aren't named, such as most elements' outer s, or in no orbital, as between the atoms. Most metals' empty p shells aren't projected on, so their neighbours' counts and shares take in part of that weight.", "The d shell of Y is wide enough to take in part of the neighbours' states, so its weight in the filled states and at the Fermi level can be too high.", "These states are calculated without spin–orbit coupling, which would split In 5p."], "values": {"filled_shells": {"Y 4d": {"electrons_per_atom": 2.0, "centre_eV": -1.98, "lower_mark_eV": -5.1, "upper_mark_eV": -0.3}, "Ag 4d": {"electrons_per_atom": 9.8, "centre_eV": -5.11, "lower_mark_eV": -5.3, "upper_mark_eV": -4.7}, "In 5s": {"electrons_per_atom": 1.2, "centre_eV": -5.85, "lower_mark_eV": -6.9, "upper_mark_eV": -3.5}, "In 5p": {"electrons_per_atom": 2.8, "centre_eV": -1.79, "lower_mark_eV": -4.2, "upper_mark_eV": -0.5}, "Al 3p": {"electrons_per_atom": 2.7, "centre_eV": -1.73, "lower_mark_eV": -4.2, "upper_mark_eV": -0.5}}, "states_at_the_fermi_level_per_eV_per_atom": 0.6, "mean_states_per_eV_per_atom_in_ranges_from_the_fermi_level": {"−1.5 to 0 eV": 0.63, "−0.3 to 0 eV": 0.39, "0 to 0.3 eV": 0.85, "0 to 1.5 eV": 0.83}, "shares_at_the_fermi_level_percent": {"Y 4d": 81, "In 5p": 3, "Ag 4d": 3, "Al 3p": 3, "the rest": 10}, "states_at_the_fermi_level_per_eV_per_atom_of_its_element": {"Y 4d": 0.97, "Ag 4d": 0.072, "In 5s": 0.005, "In 5p": 0.15, "Al 3p": 0.13}}, "structure": {"cell": {"a": 5.192, "c": 25.463}, "sites": [["Y", "6c", 0, 0, 0.1268], ["Y", "6c", 0, 0, 0.377], ["Ag", "6c", 0, 0, 0.2488], ["In", "3a", 0, 0, 0], ["Al", "3b", 0, 0, 0.5]], "relaxed_in": "r²SCAN", "starting_structure": "a calculated one from the Alexandria database"}, "ground_state": {"method": "r²SCAN", "program": "our DFT code", "energy_above_hull_meV_per_atom": 13, "magnetic_order": "none"}, "notes_on_the_results": {"notes": ["Within 1.5 eV of the Fermi level the density of states, per eV and atom and averaged over about 0.1 eV, is highest (1.24) at +1.25 eV. Within 1.5 eV of the Fermi level it is lowest (0.34) at −0.15 eV."]}, "run_times": {"this_property": ["Our DFT code, r²SCAN single point with density of states (8 atoms, 8×8×8 k-mesh, 15×15×15 k-mesh for the density of states): 22 s on 16 vCPUs (AMD EPYC)."]}}